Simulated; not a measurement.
{"formula": "Dy2CuB8O16", "space_group": "P2_1/c", "property": "lattice thermal conductivity", "of": {"temperature_K": 300}, "method": {"name": "the phonons' Boltzmann equation with three-phonon, four-phonon and isotope scattering but none by spins, and wave-like tunnelling between branches, on forces from r²SCAN", "program": "Our DFT code, phono3py 4.13 and FourPhonon 1.3, with our own scripts for the force constants", "known_error": "In our test of r²SCAN near 300 K on 44 crystals that are bonded in three dimensions, it lay typically 13% above single crystals' measured values and 50% above polycrystals', and one in ten was off by a factor of 2. None of those was a metal or a magnet, or held hydrogen."}, "notes": ["The conductivity is a mean over directions, for the perfect lattice as it is at 0 K, whether or not that survives to this temperature.", "The force constants were fitted to the forces in 70 randomly displaced supercells, with Born charges found by perturbation theory in our DFT code with PBEsol+U, on the crystal as relaxed in that, with a U of 7 eV on Cu.", "The forces are those of the ferromagnetic state that was calculated, at 0 K. Heat that the spins carry is left out, and so is their scattering of phonons. That scattering would lower the lattice's part, above all where the spins are disordered. In our test at 300 K, MnF₂, MnO and MnTe, and NiO and Fe₂O₃ with a U, came out at 0.7 to 1.4 times their measured conductivities, but Cr₂O₃ at 3.4 times.", "The strongest bonds set the cubic forces' share, which says little of a loosely held atom.", "The carriers' medians are weighted by the heat that each mode carries, and that of the free path needn't be the product of the other two. These medians follow whichever modes still carry the heat, so more scattering can raise them.", "Branches are counted from the lowest at each wavevector.", "The phonons' mesh has 75 wavevectors, and a listed mode's share of the heat is that of all its equivalent wavevectors together. The modes nearest Γ also stand for the longer waves that the mesh misses, so their shares, and those of the lowest frequencies, depend on the mesh.", "Tunnelling between branches is in the conductivity, and is left out of the shares of the heat and of the medians.", "The 4f levels of Dy, which scatter phonons and hold heat in a real crystal, are left out.", "An element's sites are numbered in the order in which the structure lists them.", "The heat capacity and the diffusivity too are the vibrations' alone.", "Wavevectors q are in the reciprocal axes of the conventional cell.", "Our tests of these vibrations against measurement had no crystal with a partly filled 4f shell in the core.", "The remaining notes are on the crystal's structure and ground state.", "Dy is calculated as trivalent, with its 4f electrons held in the core, so their moment and levels are left out. Its PAW file is pslibrary's, regenerated with an added f projector that was set by agreement with VASP.", "r²SCAN can choose the wrong magnetic order, or give one to a crystal that really has none."], "caution": "The crystal's structure or ground state is in some doubt; see the notes after the results.", "structure": {"cell": {"a": 10.203, "b": 8.424, "c": 6.149, "beta": 90.28}, "sites": [["Dy", "4e", 0.3179, 0.0057, 0.0042], ["Cu", "2a", 0, 0, 0], ["B", "4e", 0.1187, 0.1915, 0.3835], ["B", "4e", 0.126, 0.6938, 0.1208], ["B", "4e", 0.3061, 0.0031, 0.505], ["B", "4e", 0.5, 0.6825, 0.8855], ["O", "4e", 0.0039, 0.6252, 0.1494], ["O", "4e", 0.1366, 0.156, 0.9383], ["O", "4e", 0.1416, 0.6537, 0.5652], ["O", "4e", 0.2254, 0.0922, 0.3508], ["O", "4e", 0.2339, 0.5962, 0.157], ["O", "4e", 0.3794, 0.1098, 0.6526], ["O", "4e", 0.3894, 0.5887, 0.8563], ["O", "4e", 0.4938, 0.6628, 0.4365]], "relaxed_in": "r²SCAN", "starting_structure": "a measured one from the Crystallography Open Database"}, "values": {"conductivity_W_per_m_K": 4.1, "conductivity_by_axis_W_per_m_K": {"a": 6.1, "b": 3.3, "c": 3.1}, "isotopically_pure_conductivity_W_per_m_K": 4.2, "conductivity_in_100_nm_grains_W_per_m_K": 3.3, "conductivity_by_axis_within_one_100_nm_grain_W_per_m_K": {"a": 4.9, "b": 2.6, "c": 2.4}, "frequency_below_which_heat_is_carried_in_100_nm_grains_cm-1": {"50%": 86, "90%": 468}, "percent_of_heat_by_the_lowest_three_branches_in_100_nm_grains": 41, "lattice_thermal_diffusivity_mm2_per_s": 1.7, "isochoric_heat_capacity_MJ_per_m3_K": 2.4, "heat_carriers": {"median_free_path_nm": 23, "median_speed_km_per_s": 2.8, "median_lifetime_ps": 6.6, "percent_of_heat_capacity_that_carries_half_the_heat": 0.89}, "frequency_below_which_heat_is_carried_cm-1": {"50%": 72, "90%": 352}, "percent_of_heat_by_frequency_cm-1": {"0 to 100": 68, "100 to 200": 15, "200 to 300": 6, "300 to 400": 3, "400 to 500": 2, "500 to 600": 2, "600 to 700": 2, "over 700": 3}, "percent_of_heat_by_branch": {"1": 23, "2": 23, "3": 3, "4": 6, "5": 5, "6": 2, "7 to 162": 38}, "modes_that_carry_the_most_heat": [{"branch": 8, "at": "q = (1/3, 0, 0)", "equivalent_wavevectors": 2, "frequency_cm-1": 98, "speed_km_per_s": 7.0, "lifetime_ps": 7.2, "percent_of_heat": 4.6}, {"branch": 2, "at": "q = (0, 1/5, 0)", "equivalent_wavevectors": 2, "frequency_cm-1": 44, "speed_km_per_s": 5.2, "lifetime_ps": 21, "percent_of_heat": 4.6}, {"branch": 2, "at": "q = (1/3, 1/5, 0)", "equivalent_wavevectors": 4, "frequency_cm-1": 57, "speed_km_per_s": 3.5, "lifetime_ps": 16, "percent_of_heat": 3.9}, {"branch": 2, "at": "q = (0, 1/5, 1/5)", "equivalent_wavevectors": 4, "frequency_cm-1": 53, "speed_km_per_s": 4.3, "lifetime_ps": 11, "percent_of_heat": 3.9}, {"branch": 1, "at": "q = (1/3, 1/5, 0)", "equivalent_wavevectors": 4, "frequency_cm-1": 38, "speed_km_per_s": 2.7, "lifetime_ps": 21, "percent_of_heat": 3.2}, {"branch": 1, "at": "q = (1/3, 0, 0)", "equivalent_wavevectors": 2, "frequency_cm-1": 32, "speed_km_per_s": 2.8, "lifetime_ps": 30, "percent_of_heat": 3.2}, {"branch": 4, "at": "q = (0, 0, 1/5)", "equivalent_wavevectors": 2, "frequency_cm-1": 62, "speed_km_per_s": 5.2, "lifetime_ps": 9.1, "percent_of_heat": 3.1}, {"branch": 1, "at": "q = (0, 0, 1/5)", "equivalent_wavevectors": 2, "frequency_cm-1": 27, "speed_km_per_s": 2.4, "lifetime_ps": 33, "percent_of_heat": 2.4}], "heat_capacity_weighted_anharmonic_linewidth_percent_of_frequency": 1.8, "cubic_forces_at_classical_thermal_displacements_percent_of_harmonic": 12, "four_phonon_percent_of_heat_carrying_phonons_scattering": 14, "tunnelling_percent_of_conductivity": 15}, "ground_state": {"method": "r²SCAN", "program": "our DFT code", "energy_above_hull_meV_per_atom": 23, "magnetic_order_without_4f_moments": "ferromagnetic", "kind_of_order_is_decided_in_this_method": false}, "notes_on_the_results": {"notes": ["The conductivity would be 17% higher without four-phonon scattering, and 1% lower in the relaxation-time approximation.", "Our own correction for the longest sound waves, which phono3py's mesh samples poorly, gives 16% of the conductivity.", "The grains' walls are taken to scatter every phonon. The conductivity in grains includes 0.64 W/(m K) of tunnelling, which was calculated again with the walls' scattering added to the modes' widths. The values by axis within one grain include tunnelling.", "Tunnelling isn't calculated again for the mean values without four-phonon scattering and with one isotope of each element, but is held at 0.64 W/(m K).", "By the fitted force constants, the lowest optical mode at Γ is 36 cm⁻¹, with 50% of its kinetic energy on Dy and 45% on O (15% on O7 and 12% on O6); and the lowest mode of the waves that double the cell, at q = (1/2, 0, 0), is 43 cm⁻¹, moving the atoms mostly along c, with 62% of its kinetic energy on Dy and 29% on O. Under 40 cm⁻¹ the fit can be off by tens of cm⁻¹, and can hide a weak instability. A mode can be low because its atoms are heavy, so these shares needn't show which atom is held most loosely.", "A separate calculation of its harmonic spectrum, by frozen waves, found no imaginary mode at its own wavevectors.", "The remaining notes are on the crystal's structure and ground state.", "The magnetic order is undecided, since the lowest states are too close to rank with confidence.", "The gap depends on the order: in r²SCAN and on the same k-points, another state, with opposed spins and no net moment, has a gap that is 0.08 eV wider.", "Without a U, the gap in r²SCAN of a compound with moments on an open d shell can be several times too narrow."]}, "run_times": {"this_property": ["Drawing of randomly displaced supercells: 10 s on 4 vCPUs (Intel Xeon).", "Our DFT code, r²SCAN single point, 74 runs (spin-polarised): from 34 s (270 atoms, 2 k-points) to 6.7 min (270 atoms, 6 k-points) on 16 vCPUs, summing to 1.7 h.", "Our DFT code, PBEsol+U single point, 2 runs (54 atoms, 24 k-points, spin-polarised): 20 to 24 s each on 16 vCPUs (AMD EPYC).", "Our DFT code, PBEsol+U search for the lowest filling of the orbitals (54 atoms, 6 k-points, spin-polarised, light settings): 23 s on 4 vCPUs (AMD EPYC).", "Our DFT code, PBEsol+U relaxation, 2 runs (54 atoms, spin-polarised): 96 s (72 k-points, 2 steps) and 2.6 min (24 k-points, 10 steps) on 16 vCPUs (AMD EPYC).", "Our DFT code, PBEsol+U single point with band energies, 2 runs (54 atoms, 72 k-points, spin-polarised): 61 s (bands at 30 k-points) and 63 s (bands at 55 k-points) on 16 vCPUs (AMD EPYC).", "Our DFT code, PBEsol+U DFPT permittivity and Born charges with their ground state (54 atoms, 36 k-points, 144-point k-mesh for the field's response in a reduced basis, spin-polarised): 13 min on 32 vCPUs (Intel Xeon).", "phono3py and FourPhonon, phonon Boltzmann transport with three-phonon scattering and randomly sampled four-phonon processes, after a fit of force constants to given forces (54 atoms, 75 three-phonon q-points): 32 min on 16 vCPUs (Intel Xeon).", "Together these used 45 vCPU-hours."]}}